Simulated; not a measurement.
{"formula": "RbZn4P3", "space_group": "P4/mmm", "property": "effective masses", "method": {"name": "r²SCAN without spin–orbit coupling or phonons, as the bare bands' conductivity masses, averaged over each edge's carriers at 300 K", "program": "The DFT code and BoltzTraP2 26.3.1"}, "notes": ["A carrier's mass is the harmonic mean over directions.", "The distance to the next band is the least at one k-point, among the states within 0.1 eV of the edge.", "Spin–orbit coupling splits a degenerate valence top, and can make the holes' density-of-states mass lighter."], "caution": "Some of these results are doubtful; see the notes after them.", "structure": {"cell": {"a": 4.033, "c": 10.14}, "sites": [["Rb", "1a", 0, 0, 0], ["Zn", "4i", 0, 0.5, 0.3444], ["P", "1b", 0, 0, 0.5], ["P", "2h", 0.5, 0.5, 0.2175]], "relaxed_in": "r²SCAN", "starting_structure": "a measured one from the Crystallography Open Database"}, "values": {"electron_mass_mₑ": 0.25, "electron_masses_by_direction_mₑ": {"in the ab plane": 0.17, "along c": 37}, "electron_density_of_states_mass_mₑ": 0.63, "effective_density_of_conduction_states_at_300_K_per_cm3": 1.2e+19, "conduction_bottom_at": "Γ", "distance_to_the_next_conduction_band_eV": 1.17, "hole_mass_mₑ": 0.66, "hole_masses_by_direction_mₑ": {"in the ab plane": 0.45, "along c": 11}, "hole_density_of_states_mass_mₑ": 2.5, "effective_density_of_valence_states_at_300_K_per_cm3": 1e+20, "valence_top_at": "Γ", "distance_to_the_next_valence_band_eV": 0.0}, "ground_state": {"method": "r²SCAN", "program": "dft", "energy_above_hull_meV_per_atom": 0, "magnetic_order": "none"}, "notes_on_the_results": {"notes": ["Two bands meet at the valence top.", "The gap of these bands, 0.48 eV, is well under HSE06's with spin–orbit coupling, 0.96, so a light band's mass is probably too light.", "The remaining notes are on the crystal's structure and ground state.", "Learned potentials relaxed some other structures of this formula and put them higher, and DFT didn't calculate them, so one may still be lower.", "In r²SCAN, a gap as narrow as this crystal's is often half the real one, or less."], "on_the_method": {"known_error": "These bands' gap is far from HSE06's, which our tests don't cover, and a light band's mass can then be off by a factor of two or more."}}, "run_times": {"this_property": ["r²SCAN single point with band energies, 3 runs (8 atoms, 128 k-points): from 5 s (bands at 1 k-point) to 9 s (bands at 42 k-points) on 4 vCPUs, summing to 22 s.", "r²SCAN single point with band energies, 4 runs (8 atoms, 128 k-points): from 6 s (bands at 246 k-points) to 7 s (bands at 320 k-points) on 16 vCPUs (AMD EPYC), summing to 27 s.", "BoltzTraP2, band interpolation and Boltzmann transport (8 atoms, 4 bands, 621 irreducible k-points): 16 s on 4 vCPUs (Intel Xeon).", "Together these used 9.7 vCPU-minutes."]}}